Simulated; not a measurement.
{"formula": "Ba4Sb2O", "space_group": "I4/mmm", "property": "Bader charges", "method": {"name": "r²SCAN+rVV10, with Bader's analysis of the density", "program": "our DFT code", "known_error": "In our tests on over 100 crystals, our DFT code's and VASP's mean charges of an element differed by 0.01 e in the median, and by about 0.3 e at most, in perchlorates, where our DFT code's match a calculation with all the electrons."}, "notes": ["A Bader charge is not an oxidation state: in a salt it's usually smaller, and in an alloy it also counts how the atoms share the space.", "Our own script averages the atoms' charges, and gives any maximum of the density on a bond between two like atoms of a non-metal or metalloid to those atoms.", "The values leave out spin–orbit coupling.", "The remaining notes are on the crystal's structure and ground state.", "Without spin–orbit coupling, a narrow gap in r²SCAN+rVV10 of a compound of Sb, Te, Hg or Tl can be too wide as well as too narrow.", "With spin–orbit coupling a gap in r²SCAN+rVV10 is usually too narrow, so it needn't be nearer the real one than the gap without."], "structure": {"cell": {"a": 5.247, "c": 18.236}, "sites": [["Ba", "4c", 0, 0.5, 0], ["Ba", "4e", 0, 0, 0.1704], ["Sb", "4e", 0, 0, 0.3623], ["O", "2a", 0, 0, 0]], "relaxed_in": "r²SCAN+rVV10", "starting_structure": "a calculated one from the Materials Project"}, "values": {"mean_charges_e": {"Ba": 1.32, "Sb": -1.91, "O": -1.48}, "mean_basin_volumes_Å3": {"Ba": 29.3, "Sb": 58.5, "O": 17.1}}, "ground_state": {"method": "r²SCAN+rVV10", "program": "our DFT code", "energy_above_hull_meV_per_atom": 0, "magnetic_order": "none"}, "run_times": {"this_property": ["Our DFT code, r²SCAN+rVV10 single point with Bader charges (7 atoms, 147 k-points): 14 s on 4 vCPUs (AMD EPYC)."]}}